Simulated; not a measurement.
{"formula": "LiBiO3", "space_group": "Pccn", "property": "effective masses", "method": {"name": "r²SCAN without spin–orbit coupling or phonons, as the bare bands' conductivity masses, averaged over each edge's carriers at 300 K", "program": "The DFT code and BoltzTraP2 26.3.1"}, "notes": ["A carrier's mass is the harmonic mean over directions.", "The distance to the next band is the least at one k-point, among the states within 0.1 eV of the edge.", "Spin–orbit coupling on its heavy atoms can change the masses markedly."], "caution": "Some of these results are doubtful; see the notes after them.", "values": {"electron_mass_mₑ": 0.32, "electron_masses_by_direction_mₑ": {"along b": 0.29, "along c": 0.3, "along a": 0.37}, "electron_density_of_states_mass_mₑ": 0.31, "effective_density_of_conduction_states_at_300_K_per_cm3": 4.2e+18, "conduction_bottom_at": "Γ", "distance_to_the_next_conduction_band_eV": 1.29, "hole_mass_mₑ": 2.8, "hole_masses_by_direction_mₑ": {"along b": 1.2, "along a": 5.3, "along c": 19}, "hole_density_of_states_mass_mₑ": 4.5, "effective_density_of_valence_states_at_300_K_per_cm3": 2.4e+20, "valence_top_at": "Γ", "distance_to_the_next_valence_band_eV": 0.0}, "structure": {"cell": {"a": 4.935, "b": 8.858, "c": 10.748}, "sites": [["Li", "8e", -0.0009, 0.2113, 0.0953], ["Bi", "8e", 0.0039, 0.5859, 0.1367], ["O", "4c", 0.25, 0.25, 0.4483], ["O", "4d", 0.25, 0.75, 0.2205], ["O", "8e", 0.1917, 0.5942, 0.958], ["O", "8e", 0.2213, 0.0825, 0.1998]], "relaxed_in": "r²SCAN", "starting_structure": "a calculated one from the Materials Project"}, "ground_state": {"method": "r²SCAN", "program": "dft", "energy_above_hull_meV_per_atom": 0, "magnetic_order": "none"}, "notes_on_the_results": {"notes": ["The gap of these bands, 0.72 eV, is well under HSE06's with spin–orbit coupling, 1.64, so a light band's mass is probably too light.", "The remaining notes are on the crystal's structure and ground state.", "The ground state's band edges weren't searched for again with spin–orbit coupling, so its gap with that may be too wide.", "At its size, the gap in r²SCAN is typically 20 to 40% too narrow, by our tests, and can be under half the real one."], "on_the_method": {"known_error": "These bands' gap is far from HSE06's, which our tests don't cover, and a light band's mass can then be off by a factor of two or more."}}, "run_times": {"this_property": ["r²SCAN single point with band energies, 6 runs (40 atoms, 60 k-points): from 18 s (bands at 30 k-points) to 65 s (bands at 320 k-points) on 16 vCPUs (AMD EPYC), summing to 4.4 min.", "BoltzTraP2, band interpolation and Boltzmann transport (40 atoms, 11 bands, 453 irreducible k-points): 10 s on 4 vCPUs (AMD EPYC).", "Together these used 71 vCPU-minutes."]}}